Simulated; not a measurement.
{"material": "amorphous SiO₂/largely crystalline HfO₂ with an oxide layer of 50% Ca and 50% V", "family": "dipole layers between amorphous silica and largely crystalline hafnia", "design": {"dopant": "V", "codopant": "Ca", "share": 50}, "added_cations_1e14_per_cm2": {"Ca": 3.63, "V": 3.63}, "method": "Learned potentials made this structure. NEP89 quenched the two films, and PET-MAD relaxed them, and then, with every mass set to 25 u, melted the middle of the stack at 5000 K, held it at 3200 K for 4.5 ps, cooled it to 1400 K in 9 ps and then to 100 K, and relaxed it. r²SCAN at 500 eV (PAW, Γ point, dipole correction) then relaxed it for up to 12 steps, towards 0.12 eV/Å. Atoms tagged 0 stayed where the potentials put them, and those tagged 2 moved as one body. The undoped stacks' and crystalline oxides' values were calculated beforehand in the DFT code, with the same PAW files. A threshold shift is the vacuum step of a blank, which is the same stack with a layer of HfO₂, less this stack's.", "check_against_measurements": "This method missed its check: for six elements, differences between mean shifts were 0.32 V off, where 0.25 was allowed and predicting no change gives 0.44. That supports a large change's direction, and not its size. The other quantities are unchecked. No measured shift was compared for Ca. No measured shift was compared for V.", "limits": "There is no silicon channel, gate metal or fixed charge, and the layer was put at the interface by hand. The potentials have no explicit long-range electrostatics. PET-MAD's energies favour large dipoles more than r²SCAN's do, so it probably exaggerates differences between layers. The slab's free faces can set its gap. The melt's height is fixed by an assumed volume for each oxide, which the added thickness mostly repeats.", "note": "This is one small glass. Its step scatters from glass to glass by 0.6 to 1.2 V, depending on the layer, so only the mean of many is a prediction. A state's shares are as the DFT code divides it among the atoms, and another division would give other shares.", "zero_of_the_shifts": "The blank only adds HfO₂ to HfO₂, which should shift nothing, yet its vacuum step lies 0.26 ± 0.05 V from that of the stack with no layer, for an unknown cause. So the zero of these shifts is unsure by about that much, and those from the blank were mostly more negative than the measured ones.", "threshold_shift_of_all_cells_V": {"mean": -0.454, "standard_error": 0.074, "cells": 126, "mean_from_the_stack_with_no_layer": -0.197}, "r2SCAN": {"vacuum_step_hafnia_less_silica_eV": -1.063, "slab_gap_eV": 2.524, "highest_filled_state_shares": {"Si": 0.03, "O": 0.93, "Hf": 0.01, "Ca": 0.01, "V": 0.03}, "lowest_empty_state_shares": {"Si": 0.01, "O": 0.28, "Hf": 0.02, "Ca": 0.0, "V": 0.69}, "threshold_shift_V": -0.72, "largest_force_left_eV_per_angstrom": 0.112, "dopants": {"Ca": {"effective_coordination_number": 4.79, "oxygen_bond_angstrom": 2.416, "share_of_its_oxygens_on_Si": 0.23, "share_of_its_oxygens_on_Hf": 0.64}, "V": {"effective_coordination_number": 3.83, "oxygen_bond_angstrom": 1.724, "share_of_its_oxygens_on_Si": 0.12, "share_of_its_oxygens_on_Hf": 0.5}}, "Si_O_Si_bridges": 45, "oxygens_on_one_Si": 6, "O_O_bonds": 0}, "structure_from_the_learned_potentials": {"cell_angstrom": [10.5, 10.5, 30.0], "elements": "Si Si Si O O Si O Si O O O O O Si O Si O Si O O O Si O O Si O O O O O Si Si Si O Si Si O Si O O O O Si O Si O O O O O Si Si O O O Si Si O O O Si O O Si O O O O O O O O O O Hf O Hf Hf Hf O O Hf O O O O O O Hf Hf O Hf Hf O O Hf Hf O O Hf Hf Hf O O O Hf O Hf O Hf Hf O O O O O Hf O O Hf O O O O O O O O O O Hf O O O O O Hf O O Hf O O O Hf Ca O O O V O O Ca Ca O O O O V V O V O O Ca O O", "tags": "0111111110000101010111011111001000110011111001111100000000010000100101112111222211211221122121221212212121112212111211221111212112112221212222211111111111111111111111", "positions_angstrom": [[6.223, 4.49, 6.861], [6.036, 4.298, 9.923], [8.379, 2.605, 10.792], [2.667, 2.404, 11.542], [0.273, 1.25, 13.29], [2.288, 5.995, 10.195], [1.156, 5.048, 9.443], [4.929, 10.421, 13.984], [0.793, 9.479, 14.492], [4.187, 0.811, 6.21], [7.568, 8.087, 6.312], [6.368, 3.982, 8.389], [7.666, 4.291, 6.113], [4.81, 4.758, 14.032], [9.73, 7.758, 7.793], [3.248, 0.882, 11.621], [4.166, 2.169, 8.405], [7.63, 0.423, 12.652], [9.373, 4.705, 8.048], [8.37, 1.827, 12.223], [3.751, 0.58, 13.09], [4.422, 7.775, 12.799], [4.89, 8.663, 6.666], [3.19, 0.898, 18.846], [10.445, 10.134, 13.29], [6.158, 5.857, 10.272], [0.189, 9.352, 11.854], [7.131, 10.294, 11.227], [3.679, 10.112, 8.504], [10.27, 10.38, 7.521], [7.464, 0.11, 9.64], [9.988, 9.17, 8.535], [6.169, 7.696, 7.121], [6.127, 0.39, 8.686], [5.252, 7.121, 9.86], [3.628, 3.729, 11.553], [9.416, 6.224, 5.764], [9.2, 7.764, 6.259], [9.725, 3.447, 10.444], [2.713, 5.098, 11.541], [4.733, 6.264, 13.371], [1.645, 7.349, 10.83], [1.351, 8.954, 10.766], [8.571, 9.499, 9.212], [10.389, 3.931, 9.06], [4.944, 7.952, 11.222], [8.256, 1.529, 9.602], [7.108, 3.569, 10.863], [3.712, 6.508, 9.428], [6.394, 0.641, 13.712], [9.216, 4.729, 6.417], [3.746, 9.859, 6.884], [6.428, 7.874, 8.745], [5.076, 3.48, 6.256], [2.205, 9.547, 6.344], [0.645, 10.102, 6.188], [0.906, 2.618, 6.518], [0.977, 9.071, 9.155], [0.717, 1.18, 5.716], [4.535, 3.815, 10.233], [3.995, 2.358, 6.784], [5.842, 6.102, 6.823], [2.51, 2.918, 6.392], [4.596, 0.791, 9.167], [4.605, 0.931, 10.736], [0.59, 2.769, 8.138], [10.373, 3.712, 5.842], [5.317, 8.886, 13.609], [10.183, 8.895, 5.493], [8.991, 0.546, 16.252], [4.678, 3.709, 12.776], [2.885, 8.042, 13.095], [9.847, 4.629, 22.685], [2.565, 6.085, 18.8], [8.318, 4.77, 19.001], [3.549, 4.439, 14.956], [1.098, 0.494, 22.978], [6.347, 8.403, 24.075], [2.843, 3.156, 24.077], [6.347, 9.877, 22.686], [3.602, 9.182, 17.578], [9.983, 1.864, 20.325], [6.346, 1.904, 22.492], [3.202, 9.123, 20.162], [6.594, 8.873, 20.074], [4.595, 1.86, 24.45], [1.096, 1.865, 24.45], [6.102, 0.799, 18.695], [6.451, 1.825, 20.306], [9.846, 3.158, 24.078], [2.848, 9.879, 22.692], [1.136, 4.612, 19.194], [6.343, 3.155, 24.077], [10.274, 0.467, 18.853], [1.097, 7.113, 24.451], [9.85, 8.407, 24.079], [4.888, 9.757, 19.186], [2.847, 1.907, 22.492], [4.15, 0.064, 15.406], [4.596, 0.493, 22.977], [4.594, 5.741, 22.971], [10.349, 1.499, 17.072], [6.35, 7.153, 22.488], [4.445, 6.018, 20.819], [8.092, 1.86, 24.449], [1.664, 9.958, 18.936], [4.898, 7.513, 18.827], [3.072, 2.152, 20.34], [8.097, 7.11, 24.444], [1.096, 5.746, 22.975], [6.28, 6.976, 20.348], [1.092, 4.307, 24.504], [4.856, 3.225, 20.064], [1.198, 3.114, 20.549], [6.405, 5.323, 19.032], [4.595, 4.301, 24.498], [2.384, 9.37, 15.787], [2.84, 3.575, 18.56], [9.852, 1.909, 22.494], [2.847, 8.405, 24.077], [8.868, 8.352, 18.143], [8.094, 3.145, 20.114], [10.124, 3.147, 18.531], [8.241, 0.673, 20.859], [8.095, 4.302, 24.5], [8.146, 6.178, 20.63], [9.849, 9.879, 22.691], [0.724, 2.738, 15.632], [7.88, 4.325, 17.051], [6.346, 4.626, 22.685], [2.45, 7.292, 20.419], [1.205, 0.615, 20.825], [4.598, 7.108, 24.444], [2.845, 7.156, 22.49], [9.857, 7.159, 22.491], [6.334, 4.679, 14.639], [8.095, 5.741, 22.973], [1.135, 5.741, 20.872], [2.843, 4.629, 22.689], [8.096, 0.491, 22.978], [4.599, 9.55, 24.502], [8.095, 9.551, 24.503], [1.099, 9.555, 24.507], [4.367, 5.013, 18.921], [9.133, 8.777, 20.468], [3.157, 7.502, 15.757], [5.907, 8.085, 16.343], [8.642, 2.965, 14.757], [10.13, 7.48, 17.491], [4.71, 0.701, 20.893], [6.047, 2.53, 16.154], [8.017, 9.13, 15.923], [3.557, 2.142, 16.558], [8.768, 10.022, 13.448], [9.632, 7.276, 15.949], [10.095, 5.829, 18.378], [1.626, 0.51, 16.88], [7.208, 3.569, 15.675], [10.329, 2.781, 14.171], [0.805, 8.344, 19.929], [4.527, 7.451, 16.976], [0.365, 4.119, 13.438], [4.677, 5.716, 17.054], [2.172, 6.082, 14.032], [2.395, 10.172, 11.013], [1.045, 8.55, 17.325]]}, "structure_after_r2SCAN": {"cell_angstrom": [10.5, 10.5, 30.0], "elements": "Si Si Si O O Si O Si O O O O O Si O Si O Si O O O Si O O Si O O O O O Si Si Si O Si Si O Si O O O O Si O Si O O O O O Si Si O O O Si Si O O O Si O O Si O O O O O O O O O O Hf O Hf Hf Hf O O Hf O O O O O O Hf Hf O Hf Hf O O Hf Hf O O Hf Hf Hf O O O Hf O Hf O Hf Hf O O O O O Hf O O Hf O O O O O O O O O O Hf O O O O O Hf O O Hf O O O Hf Ca O O O V O O Ca Ca O O O O V V O V O O Ca O O", "tags": "0111111110000101010111011111001000110011111001111100000000010000100101112111222211211221122121221212212121112212111211221111212112112221212222211111111111111111111111", "positions_angstrom": [[6.223, 4.49, 6.861], [6.043, 4.289, 9.927], [8.401, 2.595, 10.754], [2.714, 2.383, 11.603], [0.39, 1.119, 13.271], [2.33, 5.976, 10.179], [1.163, 5.056, 9.447], [5.133, 10.357, 13.884], [0.853, 9.267, 14.403], [4.187, 0.811, 6.21], [7.568, 8.087, 6.312], [6.368, 3.982, 8.389], [7.666, 4.291, 6.113], [4.912, 4.786, 13.924], [9.73, 7.758, 7.793], [3.293, 0.859, 11.668], [4.166, 2.169, 8.405], [7.736, 0.405, 12.606], [9.373, 4.705, 8.048], [8.506, 1.78, 12.149], [3.865, 0.533, 13.116], [4.579, 7.779, 12.782], [4.89, 8.663, 6.666], [3.568, 0.541, 18.73], [10.506, 10.019, 13.263], [6.156, 5.852, 10.275], [0.195, 9.277, 11.801], [7.166, 10.306, 11.199], [3.679, 10.112, 8.504], [10.27, 10.38, 7.521], [7.474, 0.125, 9.616], [9.988, 9.17, 8.535], [6.169, 7.696, 7.121], [6.127, 0.39, 8.686], [5.246, 7.104, 9.83], [3.673, 3.708, 11.548], [9.416, 6.224, 5.764], [9.2, 7.764, 6.259], [9.736, 3.459, 10.439], [2.752, 5.082, 11.535], [4.977, 6.27, 13.209], [1.773, 7.36, 10.864], [1.385, 8.944, 10.744], [8.571, 9.499, 9.212], [10.389, 3.931, 9.06], [4.848, 7.958, 11.151], [8.264, 1.546, 9.542], [7.115, 3.54, 10.858], [3.731, 6.463, 9.367], [6.509, 0.707, 13.642], [9.216, 4.729, 6.417], [3.746, 9.859, 6.884], [6.428, 7.874, 8.745], [5.076, 3.48, 6.256], [2.205, 9.547, 6.344], [0.645, 10.102, 6.188], [0.906, 2.618, 6.518], [0.977, 9.071, 9.155], [0.717, 1.18, 5.716], [4.535, 3.802, 10.2], [3.995, 2.358, 6.784], [5.842, 6.102, 6.823], [2.51, 2.918, 6.392], [4.596, 0.791, 9.167], [4.615, 0.918, 10.736], [0.59, 2.769, 8.138], [10.373, 3.712, 5.842], [5.61, 8.882, 13.403], [10.183, 8.895, 5.493], [9.279, 0.282, 16.154], [4.792, 3.696, 12.7], [3.12, 8.157, 13.372], [10.293, 4.268, 22.524], [2.968, 5.696, 18.611], [8.717, 4.429, 18.837], [3.569, 4.569, 14.736], [1.544, 0.133, 22.818], [6.793, 8.041, 23.914], [3.289, 2.795, 23.917], [6.793, 9.515, 22.525], [3.843, 8.864, 17.474], [10.398, 1.493, 20.173], [6.792, 1.543, 22.332], [3.56, 8.812, 20.059], [6.961, 8.501, 19.872], [5.041, 1.498, 24.29], [1.542, 1.503, 24.29], [6.433, 0.443, 18.491], [6.863, 1.44, 20.13], [10.292, 2.797, 23.917], [3.294, 9.518, 22.531], [1.544, 4.264, 19.056], [6.789, 2.793, 23.916], [10.69, 0.116, 18.69], [1.543, 6.751, 24.29], [10.296, 8.046, 23.919], [5.244, 9.399, 19.059], [3.293, 1.545, 22.331], [4.442, -0.235, 15.338], [5.042, 0.131, 22.816], [5.04, 5.38, 22.81], [10.703, 1.176, 16.93], [6.796, 6.791, 22.328], [4.87, 5.613, 20.671], [8.538, 1.498, 24.288], [2.06, 9.568, 18.735], [5.12, 7.151, 18.764], [3.461, 1.804, 20.216], [8.543, 6.748, 24.283], [1.542, 5.384, 22.814], [6.686, 6.617, 20.198], [1.538, 3.945, 24.343], [5.283, 2.837, 19.899], [1.598, 2.767, 20.415], [6.801, 5.02, 18.862], [5.041, 3.939, 24.338], [2.65, 9.057, 15.482], [3.25, 3.195, 18.457], [10.298, 1.547, 22.333], [3.293, 8.044, 23.917], [9.23, 7.975, 17.972], [8.446, 2.794, 19.925], [10.495, 2.806, 18.418], [8.665, 0.307, 20.69], [8.541, 3.941, 24.339], [8.57, 5.834, 20.455], [10.295, 9.518, 22.53], [0.702, 2.672, 15.57], [8.204, 4.144, 16.871], [6.792, 4.265, 22.525], [2.956, 6.925, 20.228], [1.615, 0.263, 20.673], [5.044, 6.746, 24.283], [3.291, 6.795, 22.33], [10.303, 6.797, 22.331], [6.412, 4.589, 14.582], [8.541, 5.38, 22.812], [1.604, 5.409, 20.712], [3.289, 4.267, 22.528], [8.542, 0.13, 22.817], [5.045, 9.188, 24.342], [8.541, 9.19, 24.342], [1.545, 9.193, 24.347], [4.781, 4.644, 18.76], [9.614, 8.356, 20.323], [3.409, 7.186, 15.707], [6.144, 7.859, 16.293], [8.657, 2.792, 14.576], [10.52, 7.124, 17.323], [5.142, 0.318, 20.733], [6.226, 2.419, 16.155], [8.308, 8.846, 15.924], [4.076, 1.541, 16.762], [8.831, 9.959, 13.396], [10.042, 6.857, 15.782], [10.511, 5.479, 18.222], [1.983, 0.247, 16.632], [7.339, 3.467, 15.567], [10.381, 2.669, 14.091], [1.245, 7.919, 19.657], [4.77, 7.14, 16.88], [0.41, 4.024, 13.368], [5.032, 5.418, 16.905], [2.075, 5.926, 13.985], [2.422, 10.151, 11.073], [1.344, 8.275, 17.076]]}, "run_times": ["melt and quench of 2 cells with the learned potential PET-MAD, 64 runs (166 atoms): 2,355 to 5,177 s each on 4 vCPUs (AMD EPYC, Intel Xeon).", "r²SCAN relaxation, 128 runs (166 atoms): 123 to 894 s each on 16 vCPUs (AMD EPYC, Intel Xeon).", "HSE06 single point, 4 runs (166 atoms): 862 to 1,132 s each on 16 vCPUs (Intel Xeon)."]}